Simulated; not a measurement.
{"formula": "FeNi12Ga3", "space_group": "P4/mmm", "property": "magnetic moments under pressure", "method": {"name": "r²SCAN, from cells of slightly less and more volume with the shape and atoms relaxed, at 0 K", "program": "dft", "known_error": "In our tests of r²SCAN on three strongly magnetic metals, the net moment's fall with pressure was within 12% of the measured one in two of them, but three times too small in YFe₂, and in 29 crystals whose d ln m/d ln V was 1 or more, another meta-GGA found no magnetic order in half, and typically differed by a factor of two in the rest."}, "notes": ["The remaining notes are on the crystal's structure and ground state.", "r²SCAN can give a metal moments that are too large, or that the real one lacks, and can choose the wrong order."], "values": {"log_moment_slope_with_log_volume": 0.74, "hydrostatic_bulk_modulus_GPa": 204}, "structure": {"cell": {"a": 3.536, "c": 14.112}, "sites": [["Fe", "1a", 0, 0, 0], ["Ni", "1c", 0.5, 0.5, 0], ["Ni", "1d", 0.5, 0.5, 0.5], ["Ni", "2h", 0.5, 0.5, 0.249], ["Ni", "4i", 0, 0.5, 0.1223], ["Ni", "4i", 0, 0.5, 0.3743], ["Ga", "1b", 0, 0, 0.5], ["Ga", "2g", 0, 0, 0.2495]], "relaxed_in": "r²SCAN", "starting_structure": "a calculated one from the Alexandria database"}, "ground_state": {"method": "r²SCAN", "program": "dft", "energy_above_hull_meV_per_atom": 0, "magnetic_order": "ferromagnetic"}, "notes_on_the_results": {"notes": ["With 2% less and more volume (steps of 0.02 in ln V), and the shape and atoms relaxed, in the same magnetic order, the pressure changes by +4.28 and −3.89 GPa, which is a bulk modulus of 204 GPa. Each 1% of volume changes a by 0.34% and c by 0.33%.", "The integral of the spin density's size, which is 0.66 μB per atom, changes by −1.47% when squeezed and by +1.48% when stretched, so d ln m/d ln V is 0.74. The net moment changes by −0.089 and +0.089 μB per formula unit."]}, "run_times": {"this_property": ["r²SCAN relaxation in a fixed cell, 5 runs (16 atoms, 484 k-points, spin-polarised): from 24 s (1 step) to 86 s (3 steps) on 16 vCPUs (Intel Xeon), summing to 4.2 min."]}}